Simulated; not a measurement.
{"formula": "SnSe2", "space_group": "P-3m1", "property": "relaxed structure and ground state", "method": {"name": "PBE", "program": "dft", "in_general": "The crystal is relaxed with density functional theory in a plane-wave PAW code, using PBE, a GGA functional, with spin. DFT starts from a learned potential's guess (PET-MAD or PET-OMat) where that lies near the starting structure, and from the starting structure too where the guess goes far. A few collinear magnetic orders are tried wherever a moment survives, and the relaxation keeps the starting symmetry unless such an order lowers it. All this is at 0 K, for perfectly ordered crystals, without zero-point energy, spin–orbit coupling, a Hubbard U or long-range dispersion forces."}, "values": {"volume_Å3_per_atom": 30.35, "density_g_per_cm3": 5.05, "formation_energy_eV_per_atom": -0.342, "band_gap_eV": 0.69, "least_direct_gap_eV": 1.07, "magnetic_order": "none"}, "structure": {"cell": {"a": 3.871, "c": 7.015}, "sites": [["Sn", "1a", 0, 0, 0], ["Se", "2d", "1/3", "2/3", 0.2273]], "relaxed_in": "PBE", "starting_structure": "a measured one from the Crystallography Open Database", "before_relaxation": {"space_group": "P-3m1", "cell": {"a": 3.811, "c": 6.136}, "sites": [["Sn", "1a", 0, 0, 0], ["Se", "2d", "1/3", "2/3", 0.249]]}}, "measured": ["Measured at an unlisted temperature: a = 3.811 Å and c = 6.136 Å (Liu and Chang, Journal of Alloys and Compounds, 1992; COD 1548807). The relaxed volume is 17.9% larger. In the measured cell, the relaxed fractional coordinates put every atom within 0.14 Å of its measured place."], "notes_on_the_results": {"notes": ["Relaxed SnSe₂: space group P-3m1, 3 atoms in the primitive cell, 30.35 Å³ per atom, 5.05 g/cm³", "Neighbours: Sn has 6 Se at 2.75 Å [SnSe₆ octahedron]. Se has 3 Sn at 2.75 Å. The shortest Sn–Sn distance is 3.87 Å.", "The strongest bonds, judged by their lengths, form layers, and the shortest contact between those is Se–Se at 4.43 Å.", "Formation energy: −0.342 eV per atom, from grey Sn (space group Fd-3m) and trigonal Se (space group P3_121).", "Magnetism: no moments survive from a start with parallel spins.", "Band gap (PBE): 0.69 eV, indirect, from a point near k = (0.12, 0, 0.17) to L. The least direct gap is 1.07 eV, at a point near k = (0, 0.49, 0.42). Here k is in the reciprocal axes of the conventional cell."]}, "run_times": {"this_calculation": ["PBE single point (3 atoms, 144 k-points, spin-polarised): 3 s on 4 vCPUs (AMD EPYC).", "PBE relaxation, 3 runs (3 atoms): from 4 s (243 k-points, 3 steps) to 7 s (288 k-points, 9 steps) on 4 vCPUs (AMD EPYC), summing to 17 s.", "PBE single point with band energies, 5 runs (3 atoms, 288 k-points): from 3 s (bands at 12 k-points) to 5 s (bands at 163 k-points) on 4 vCPUs (AMD EPYC), summing to 18 s.", "Together these used 2.5 vCPU-minutes."]}}